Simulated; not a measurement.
{"formula": "EuHgSnS4", "space_group": "Ama2", "property": "altermagnetism and spin splitting", "method": {"name": "r²SCAN+rVV10", "program": "dft", "known_error": "Its classing of a given order agreed with a second analysis for all 137 antiferromagnets in our tests, so it is as sure as the calculated order and structure."}, "notes": ["These values belong to the calculated collinear order, which may well not be the real one, and another order would have others.", "The values leave out spin–orbit coupling.", "The remaining notes are on the crystal's structure and ground state.", "r²SCAN can make the volume of a compound of divalent Eu 5% too small.", "r²SCAN puts europium's filled 4f states too high, so the real gap may be much wider than r²SCAN's.", "The ground state's band edges weren't searched for again with spin–orbit coupling, so its gap with that may be too wide. The ground state's two gaps alone don't show whether spin–orbit coupling has inverted the bands.", "With spin–orbit coupling a gap in r²SCAN+rVV10 is usually too narrow, unless the bands are inverted, so it needn't be nearer the real one than the gap without.", "r²SCAN+rVV10 can choose the wrong magnetic order, or give one to a crystal that really has none."], "caution": "Some of these results are doubtful; see the notes after them.", "values": {"is_altermagnet": false, "largest_spin_moment_within_a_sphere_μB": 6.81, "best_other_order_less_best_altermagnet_meV_per_magnetic_atom": -0.4}, "structure": {"cell": {"a": 10.251, "b": 10.302, "c": 6.617}, "sites": [["Eu", "4a", 0, 0, 0], ["Hg", "4b", 0.25, 0.176, 0.4616], ["Sn", "4b", 0.25, 0.2886, 0.9905], ["S", "4b", 0.25, 0.0832, 0.8024], ["S", "4b", 0.25, 0.4468, 0.7313], ["S", "8c", 0.0678, 0.2663, 0.2198]], "relaxed_in": "r²SCAN+rVV10", "starting_structure": "a calculated one from the Open Quantum Materials Database"}, "ground_state": {"method": "r²SCAN+rVV10", "program": "dft", "energy_above_hull_meV_per_atom": 62, "magnetic_order": "antiferromagnetic"}, "notes_on_the_results": {"notes": ["In the calculated order, spins are opposed in all of the Eu–Eu pairs at 5.13 Å and in half at 6.12 Å. The real crystal's pattern can be another.", "It isn't an altermagnet, since a translation takes one spin's atoms to the other's, which makes the two spins' bands the same at every k-point. Of the orders that were searched, the best altermagnet lies within 1 meV per Eu of it, which is too close to rank. That compares the best order of each sort on the structure and k-points of the search's rougher runs, and so leaves out what each gains by relaxing."]}}